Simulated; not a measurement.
{"property": "hyperfine couplings of a paramagnetic defect, as ESR and ENDOR would see them", "host": "wurtzite AlN", "formula": "AlN", "defect": "Ti on a site of Al next to Zn on a site of Al", "symbol": "Ti_Al–Zn_Al", "charge": 1, "spin_S": "1/2", "method": "Every coupling is calculated by DFT, and not measured, in the plane-wave PAW program VASP 6.6.1 (a patched build), with the tensors as in Szász, Hornos, Marsman and Gali (Phys. Rev. B 88, 075202). Each is under its method's name: the screened hybrid HSE06; DD-PBE0, an unscreened hybrid with a share of 1/ε∞ = 0.236 of exact exchange (with ε∞ from r²SCAN in our DFT code); the meta-GGA r²SCAN; or the GGA PBEsol. With less exact exchange a trapped carrier tends to spread further. The cell has 160 sites, on r²SCAN's lattice from our DFT code, with the Γ point alone, a cutoff of 400 eV and the PAW files Al_GW, N, Ti_sv and Zn_GW. The starting structure and the spin came from an earlier search over sites, shapes and spins, in r²SCAN and HSE06 in our DFT code. HSE06 relaxed it at that spin, aiming at forces under 0.05 eV/Å. Each method was then made self-consistent at that one structure and spin, from HSE06's orbitals. To show the one k-point's error, which is probably smaller in the hybrids, PBEsol was also run on a 2×2×2 Monkhorst–Pack mesh. The contact term includes VASP's perturbative term for the core's polarisation at N and Ti, which VASP finds with a GGA's potential in every method. It leaves out the frozen core's polarisation at Al and Zn. The calculation is scalar-relativistic, with no spin–orbit coupling, and so has no g shift and no orbital term. It has no vibrations either. Nuclear spins, moments and abundances are from EasySpin's table, after Stone (IAEA INDC(NDS)-0658 and 0650). For Zn the quadrupole moment is from Stone's later table (INDC(NDS)-0833).", "lab_check": "For nuclei other than transition-metal guests' own, the method passed its check against 73 measured couplings of 45 centres: HSE06's median error in a coupling's size was 7%, with 65 within 30%. DD-PBE0's was 7%, r²SCAN's 10% and PBEsol's 19%. HSE06's median error in 16 measured quadrupole couplings' sizes was 8%, and 58 of 71 centres had the point group of their source's model. Signs weren't checked, and many of the measured values were read from abstracts or from others' tables. Another 8 measured centres have no finished calculation.", "known_error": "In tests in HSE06 on a few centres, the largest coupling of the atom with the most spin changed by up to 7% in a cell twice as large (5 centres, in SiC, AlN, Si₃N₄ and HfO₂), by up to 3% with a higher cutoff and finer grids (9 centres), and by under 1% when relaxed further (10). In the first two of those tests, weaker couplings changed by up to 11% and 6%. All of those were at the Γ point. For five more centres in smaller cells of InGaZnO₄, In₂O₃ and ZnO, three of them at a mean-value point, the higher cutoff and finer grids changed none by over 4%. In narrower gaps the spin reaches further, and the errors are larger: for Se⁺ in Si, in PBEsol, 512 sites on a mesh changed the nearest Si's coupling by about 20%, and a weaker one by over a factor of two. Each PAW file was tested on a few small radicals or free ions, against all-electron X2C in PySCF in the same functional, with the coupling's operator by our own code. Each isotope below has VASP's error in a for the worst test with s-like spin, and for the worst with pure p or d spin, whose a comes from polarisation alone, where there was such a test. Those errors are percentages of the all-electron HSE06 value, and a positive one lies on the side away from zero. With p or d spin, much of r²SCAN's and PBEsol's difference from HSE06 in a is this error in the core's treatment, so b and the atoms' spins compare the functionals more fairly. The field gradients weren't tested in that way. Quadrupole couplings of B, Zn, Ga, Ge and In may be somewhat off. Searching 61 defects again, with three times the random moves, found a lower state at 7 of their 183 stable charges (4%).", "definitions": "Couplings are for H = S·A·I, with the state's whole spin S, and include the sign of the isotope's magnetic moment. The isotropic part a is the contact term. The axial part b is half of the dipolar principal value of largest size, so an axial tensor has a + 2b along its axis and a − b across it. At g = 2, 28.0 MHz splits a line by 1 mT. Vzz is the electric field gradient's principal value of largest size, and η is |Vxx − Vyy|/|Vzz|. In the methods other than HSE06, b and Vzz are from the principal values whose axes lie nearest to HSE06's. An atom's spin is the net spin, in electrons, of all the space that is nearer to it than to any other atom, so a vacancy's is shared among its neighbours. The parts by angular momentum are those within its PAW sphere, which misses much of a diffuse orbital and can take in some of a neighbour's. Places are in Å from the defect's middle. They and the axes are in the Cartesian frame of the primitive cell below. A small v is a vacancy.", "notes": ["The a of Zn is rough here, as it leaves out the core's polarisation. VASP's term for that is 14% of it in PBEsol.", "The quadrupole coupling of Al may be somewhat too small, through its PAW file."], "structure_in_HSE06": {"in_words": "One Ti lies on a 4-fold site of Al, with 4 N at 1.89 to 1.93 Å. One Zn lies on a 4-fold site of Al, with 4 N at 1.95 to 2.21 Å. Those two atoms are 3.02 Å apart.", "atoms_as_element_x_y_z_spin": ["Ti 0.80 -0.46 -1.20 0.00", "Zn -0.80 0.46 1.20 0.05", "N 0.89 -0.52 0.69 0.02", "N 2.37 0.46 -1.76 0.00", "N 0.79 -2.29 -1.76 0.00", "N -0.80 0.46 -1.74 0.01", "N -2.42 -0.52 0.73 0.07", "N -0.76 2.36 0.73 0.07", "N -0.77 0.45 3.40 0.61"]}, "spin_on_all_atoms_by_element": {"HSE06": {"Al": 0.0, "N": 0.95, "Ti": 0.0, "Zn": 0.05}, "DD-PBE0": {"Al": 0.0, "N": 0.95, "Ti": 0.0, "Zn": 0.05}, "r²SCAN": {"Al": 0.0, "N": 0.94, "Ti": 0.0, "Zn": 0.06}, "PBEsol": {"Al": 0.02, "N": 0.91, "Ti": 0.0, "Zn": 0.06}, "PBEsol on the mesh": {"Al": 0.02, "N": 0.91, "Ti": 0.0, "Zn": 0.06}}, "isotopes": {"⁶⁷Zn": {"I": "5/2", "γ/2π_MHz/T": 2.669, "Q_barn": 0.122, "natural_abundance_percent": 4.1, "tests_on_radicals": {"with s-like spin": {"all_electron_a_in_HSE06_MHz": 577, "VASP's_error_percent": {"HSE06": -2, "r²SCAN": -1, "PBEsol": 0}}, "VASP's_error_in_b_in_HSE06_percent": 3}}, "⁴⁷Ti": {"I": "5/2", "γ/2π_MHz/T": -2.404, "Q_barn": 0.302, "natural_abundance_percent": 7.44, "tests_on_radicals": {"with pure d spin": {"all_electron_a_in_HSE06_MHz": 54.8, "VASP's_error_percent": {"HSE06": 21, "r²SCAN": -7}}, "with s-like spin": {"all_electron_a_in_HSE06_MHz": -40.1, "VASP's_error_percent": {"HSE06": -18, "r²SCAN": 28, "PBEsol": -20}}, "VASP's_error_in_b_in_HSE06_percent": 6}}, "¹⁴N": {"I": "1", "γ/2π_MHz/T": 3.078, "Q_barn": 0.02044, "natural_abundance_percent": 99.632, "tests_on_radicals": {"with s-like spin": {"all_electron_a_in_HSE06_MHz": 127, "VASP's_error_percent": {"HSE06": 2, "r²SCAN": 13, "PBEsol": 5}}, "with pure p spin": {"all_electron_a_in_HSE06_MHz": 26.2, "VASP's_error_percent": {"HSE06": 6, "r²SCAN": 67, "PBEsol": 22}}, "VASP's_error_in_b_in_HSE06_percent": 3}}, "²⁷Al": {"I": "5/2", "γ/2π_MHz/T": 11.103, "Q_barn": 0.1466, "natural_abundance_percent": 100.0, "tests_on_radicals": {"with s-like spin": {"all_electron_a_in_HSE06_MHz": 640, "VASP's_error_percent": {"HSE06": -1, "r²SCAN": -5, "PBEsol": 0}}, "with pure p spin": {"all_electron_a_in_HSE06_MHz": -118, "VASP's_error_percent": {"HSE06": 4, "r²SCAN": 11, "PBEsol": -4}}, "VASP's_error_in_b_in_HSE06_percent": 0}}}, "about_the_shells": "No symmetry was imposed on the runs. The approximate point group has those of the crystal's operations that keep the nearby atoms within 0.07 Å (0.2 Å in a flexible network, if its bonds match), and the main spins and their couplings within 15%, in HSE06 or on a mesh if one was run. Spins and tensors are averaged over it, since the supercell and its k-point often have less symmetry than the defect. Where they split like nuclei by more than that, the group found is too low. A shell is the nuclei of one element that lie about as far from the defect's middle and whose principal values match within about 5% of the largest, by symmetry or by chance. Its values are their mean, and its place, neighbours and axis are those of one of them. Only the defect's own atoms, those with the most spin and the most strongly coupled are given, and none that lies nearly as close to the defect's image in the next cell. The values are for one frozen structure, whose spin can be gathered on fewer atoms than ESR finds. A real centre that hops or tunnels between like distortions shows their average, and one on another of the host's sites may differ.", "approximate_point_group": "Cs", "shells": [{"nucleus": "⁶⁷Zn", "count": 1, "role": "the defect's own", "place_Å": "-0.80 0.46 1.20", "from_the_nearest_atom_with_the_most_spin_Å": 2.21, "neighbours": "4 N at 1.95 to 2.21 Å", "spin_on_each_atom": {"HSE06": 0.048, "DD-PBE0": 0.049, "r²SCAN": 0.056, "PBEsol": 0.06, "PBEsol on the mesh": 0.063}, "spin_in_its_sphere_in_HSE06": {"s": -0.013, "p": 0.02, "d": 0.043}, "isotropic_a_MHz": {"HSE06": -57.3, "DD-PBE0": -57.0, "r²SCAN": -49.0, "PBEsol": -20.4, "PBEsol on the mesh": -21.3}, "axial_b_MHz": {"HSE06": 8.79, "DD-PBE0": 8.86, "r²SCAN": 8.76, "PBEsol": 7.64, "PBEsol on the mesh": 8.18}, "principal_values_in_HSE06_MHz": [-68.6, -63.7, -39.7], "axis_of_b_in_HSE06": "0.10 -0.06 0.99", "quadrupole_coupling_eQVzz/h_MHz": {"HSE06": 39.5, "DD-PBE0": 39.6, "r²SCAN": 37.5, "PBEsol": 32.9, "PBEsol on the mesh": 34.1}, "η_in_HSE06": 0.32}, {"nucleus": "⁴⁷Ti", "count": 1, "role": "the defect's own", "place_Å": "0.80 -0.46 -1.20", "from_the_nearest_atom_with_the_most_spin_Å": 4.95, "neighbours": "4 N at 1.89 to 1.93 Å", "spin_on_each_atom": {"HSE06": 0.002, "DD-PBE0": 0.002, "r²SCAN": 0.002, "PBEsol": 0.003, "PBEsol on the mesh": 0.003}, "spin_in_its_sphere_in_HSE06": {"s": 0.001, "p": 0.001, "d": 0.001}, "isotropic_a_MHz": {"HSE06": -2.1, "DD-PBE0": -2.14, "r²SCAN": -2.61, "PBEsol": -2.12, "PBEsol on the mesh": -2.99}, "core's_part_of_a_in_HSE06_MHz": 0.05, "axial_b_MHz": {"HSE06": -0.2, "DD-PBE0": -0.2, "r²SCAN": -0.21, "PBEsol": -0.21, "PBEsol on the mesh": -0.21}, "principal_values_in_HSE06_MHz": [-2.5, -1.96, -1.83], "axis_of_b_in_HSE06": "0.27 -0.16 0.95", "quadrupole_coupling_eQVzz/h_MHz": {"HSE06": 11.6, "DD-PBE0": 11.6, "r²SCAN": 11.8, "PBEsol": 11.1, "PBEsol on the mesh": 11.1}, "η_in_HSE06": 0.35}, {"nucleus": "¹⁴N", "count": 1, "role": "the one with the most spin in HSE06", "place_Å": "-0.77 0.45 3.40", "neighbours": "3 Al at 1.90 to 1.91 Å and 1 Zn at 2.21 Å", "spin_on_each_atom": {"HSE06": 0.61, "DD-PBE0": 0.606, "r²SCAN": 0.521, "PBEsol": 0.393, "PBEsol on the mesh": 0.419}, "spin_in_its_sphere_in_HSE06": {"s": 0.014, "p": 0.403}, "isotropic_a_MHz": {"HSE06": 16.9, "DD-PBE0": 16.2, "r²SCAN": 31.3, "PBEsol": 9.9, "PBEsol on the mesh": 11.0}, "core's_part_of_a_in_HSE06_MHz": -29.1, "axial_b_MHz": {"HSE06": 29.1, "DD-PBE0": 29.0, "r²SCAN": 25.5, "PBEsol": 18.6, "PBEsol on the mesh": 19.8}, "principal_values_in_HSE06_MHz": [75.2, -12.2, -12.2], "axis_of_b_in_HSE06": "0.04 -0.02 1.00", "quadrupole_coupling_eQVzz/h_MHz": {"HSE06": 5.44, "DD-PBE0": 5.43, "r²SCAN": 4.75, "PBEsol": 3.75, "PBEsol on the mesh": 3.95}, "η_in_HSE06": 0.01}, {"nucleus": "²⁷Al", "count": 1, "place_Å": "0.84 -0.48 3.82", "from_the_nearest_atom_with_the_most_spin_Å": 1.91, "neighbours": "4 N at 1.87 to 1.91 Å", "spin_on_each_atom": {"HSE06": -0.001, "DD-PBE0": -0.001, "r²SCAN": -0.001, "PBEsol": 0.002, "PBEsol on the mesh": 0.002}, "spin_in_its_sphere_in_HSE06": {"s": -0.003, "p": -0.003, "d": 0.004}, "isotropic_a_MHz": {"HSE06": -24.6, "DD-PBE0": -24.4, "r²SCAN": -21.8, "PBEsol": -15.3, "PBEsol on the mesh": -16.1}, "axial_b_MHz": {"HSE06": 1.28, "DD-PBE0": 1.28, "r²SCAN": 0.96, "PBEsol": 0.85, "PBEsol on the mesh": 0.92}, "principal_values_in_HSE06_MHz": [-26.3, -25.5, -22.0], "axis_of_b_in_HSE06": "0.85 -0.49 0.19", "quadrupole_coupling_eQVzz/h_MHz": {"HSE06": 4.74, "DD-PBE0": 4.74, "r²SCAN": 4.25, "PBEsol": 3.98, "PBEsol on the mesh": 4.03}, "η_in_HSE06": 0.32}, {"nucleus": "²⁷Al", "count": 2, "place_Å": "-0.77 2.30 3.82", "from_the_nearest_atom_with_the_most_spin_Å": 1.9, "neighbours": "4 N at 1.87 to 1.90 Å", "spin_on_each_atom": {"HSE06": -0.003, "DD-PBE0": -0.003, "r²SCAN": -0.003, "PBEsol": 0.0, "PBEsol on the mesh": 0.0}, "spin_in_its_sphere_in_HSE06": {"s": -0.003, "p": -0.004, "d": 0.003}, "isotropic_a_MHz": {"HSE06": -23.7, "DD-PBE0": -23.5, "r²SCAN": -21.1, "PBEsol": -15.2, "PBEsol on the mesh": -15.8}, "axial_b_MHz": {"HSE06": 0.93, "DD-PBE0": 0.92, "r²SCAN": 0.62, "PBEsol": 0.49, "PBEsol on the mesh": 0.56}, "principal_values_in_HSE06_MHz": [-25.0, -24.3, -21.9], "axis_of_b_in_HSE06": "-0.01 0.98 0.20", "quadrupole_coupling_eQVzz/h_MHz": {"HSE06": 4.8, "DD-PBE0": 4.8, "r²SCAN": 4.36, "PBEsol": 4.11, "PBEsol on the mesh": 4.16}, "η_in_HSE06": 0.48}, {"nucleus": "¹⁴N", "count": 2, "place_Å": "-2.42 -0.52 0.73", "from_the_nearest_atom_with_the_most_spin_Å": 3.29, "neighbours": "3 Al at 1.85 to 1.88 Å and 1 Zn at 1.95 Å", "spin_on_each_atom": {"HSE06": 0.067, "DD-PBE0": 0.068, "r²SCAN": 0.076, "PBEsol": 0.076, "PBEsol on the mesh": 0.077}, "spin_in_its_sphere_in_HSE06": {"s": 0.002, "p": 0.049}, "isotropic_a_MHz": {"HSE06": 2.8, "DD-PBE0": 2.71, "r²SCAN": 4.41, "PBEsol": 1.9, "PBEsol on the mesh": 2.03}, "core's_part_of_a_in_HSE06_MHz": -3.52, "axial_b_MHz": {"HSE06": 3.62, "DD-PBE0": 3.64, "r²SCAN": 4.01, "PBEsol": 3.84, "PBEsol on the mesh": 3.87}, "principal_values_in_HSE06_MHz": [10.0, -0.85, -0.79], "axis_of_b_in_HSE06": "0.62 0.26 0.74", "quadrupole_coupling_eQVzz/h_MHz": {"HSE06": 1.14, "DD-PBE0": 1.14, "r²SCAN": 1.2, "PBEsol": 1.16, "PBEsol on the mesh": 1.18}, "η_in_HSE06": 0.38}, {"nucleus": "¹⁴N", "count": 1, "place_Å": "0.78 -0.45 5.71", "from_the_nearest_atom_with_the_most_spin_Å": 2.93, "neighbours": "4 Al at 1.89 to 1.90 Å", "spin_on_each_atom": {"HSE06": 0.048, "DD-PBE0": 0.049, "r²SCAN": 0.052, "PBEsol": 0.053, "PBEsol on the mesh": 0.054}, "spin_in_its_sphere_in_HSE06": {"s": 0.002, "p": 0.036}, "isotropic_a_MHz": {"HSE06": 2.79, "DD-PBE0": 2.72, "r²SCAN": 3.78, "PBEsol": 1.76, "PBEsol on the mesh": 1.59}, "core's_part_of_a_in_HSE06_MHz": -2.62, "axial_b_MHz": {"HSE06": 2.74, "DD-PBE0": 2.75, "r²SCAN": 2.89, "PBEsol": 2.76, "PBEsol on the mesh": 2.82}, "principal_values_in_HSE06_MHz": [8.27, 0.07, 0.03], "axis_of_b_in_HSE06": "0.47 -0.27 0.84", "quadrupole_coupling_eQVzz/h_MHz": {"HSE06": 0.34, "DD-PBE0": 0.34, "r²SCAN": 0.34, "PBEsol": 0.34, "PBEsol on the mesh": 0.33}, "η_in_HSE06": 0.12}, {"nucleus": "¹⁴N", "count": 2, "place_Å": "-0.77 2.24 5.72", "from_the_nearest_atom_with_the_most_spin_Å": 2.93, "neighbours": "4 Al at 1.89 to 1.90 Å", "spin_on_each_atom": {"HSE06": 0.044, "DD-PBE0": 0.044, "r²SCAN": 0.047, "PBEsol": 0.048, "PBEsol on the mesh": 0.049}, "spin_in_its_sphere_in_HSE06": {"s": 0.002, "p": 0.032}, "isotropic_a_MHz": {"HSE06": 2.44, "DD-PBE0": 2.38, "r²SCAN": 3.33, "PBEsol": 1.54, "PBEsol on the mesh": 1.34}, "core's_part_of_a_in_HSE06_MHz": -2.38, "axial_b_MHz": {"HSE06": 2.5, "DD-PBE0": 2.49, "r²SCAN": 2.64, "PBEsol": 2.52, "PBEsol on the mesh": 2.58}, "principal_values_in_HSE06_MHz": [7.43, -0.07, -0.04], "axis_of_b_in_HSE06": "0.00 0.52 0.85", "quadrupole_coupling_eQVzz/h_MHz": {"HSE06": 0.29, "DD-PBE0": 0.29, "r²SCAN": 0.3, "PBEsol": 0.32, "PBEsol on the mesh": 0.29}, "η_in_HSE06": 0.23}], "agreement_between_methods": {"about": "Each is against HSE06. The overlap is 1 − Σ|s − s′|/Σ(|s| + |s′|) over all atoms, and is 1 where their spins are the same. The counts and the mean are over the shells above that have a principal value of 5 MHz or more in HSE06, and the mean is of the changes' sizes, in the principal value whose axis lies nearest to that of HSE06's largest. DD-PBE0 has nearly HSE06's share of exact exchange in this host, so their agreement is little test.", "DD-PBE0": {"overlap_of_the_atoms'_spins": 1.0, "shells_with_the_same_sign_of_a": "7 of 7", "same_strongest_shell": true, "mean_change_in_the_largest_principal_value_percent": 1}, "r²SCAN": {"overlap_of_the_atoms'_spins": 0.91, "shells_with_the_same_sign_of_a": "7 of 7", "same_strongest_shell": true, "mean_change_in_the_largest_principal_value_percent": 14}, "PBEsol": {"overlap_of_the_atoms'_spins": 0.79, "shells_with_the_same_sign_of_a": "7 of 7", "same_strongest_shell": true, "mean_change_in_the_largest_principal_value_percent": 28}}, "host_crystal": {"space_group": "P6_3mc", "primitive_cell_Å": ["3.1071 0.0000 0.0000", "-1.5536 2.6908 0.0000", "0.0000 0.0000 4.9789"], "supercell_matrix": [[-4, 0, 0], [1, -2, 2], [2, 5, 0]], "nearest_image_Å": 12.4}, "run_times": ["a rough start in PBEsol or PBEsol+U, an HSE06 relaxation, and the couplings in HSE06 and then in the three other methods, and in PBEsol on a mesh, in VASP (160 atoms): 3,028 s on 16 vCPUs (Intel Xeon)."]}